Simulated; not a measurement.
{"formula": "WTe2", "space_group": "Pmn2_1", "property": "relaxed structure and ground state", "method": {"name": "optB86b-vdW", "program": "VASP 6.6.1", "in_general": "The crystal is relaxed with density functional theory in VASP, a plane-wave PAW code, using optB86b-vdW, a nonlocal van der Waals functional, with spin. DFT starts from a learned potential's guess (PET-MAD or PET-OMat) where that lies near the starting structure, and from the starting structure too where the guess goes far. A few collinear magnetic orders are tried wherever a moment survives, and the relaxation keeps the starting symmetry unless such an order lowers it. All this is at 0 K, for perfectly ordered crystals, without zero-point energy, spin–orbit coupling or a Hubbard U. VASP gives the energies, forces and stresses, and our own optimiser moves the atoms and the cell, with the stress corrected for the finite cutoff."}, "values": {"volume_Å3_per_atom": 26.04, "density_g_per_cm3": 9.33, "formation_energy_eV_per_atom": -0.076, "band_gap_eV": 0.0, "magnetic_order": "none"}, "structure": {"cell": {"a": 3.497, "b": 6.284, "c": 14.216}, "sites": [["W", "2a", 0, 0.0485, 0], ["W", "2a", 0, 0.5973, 0.4846], ["Te", "2a", 0, 0.2011, 0.3894], ["Te", "2a", 0, 0.3052, 0.8444], ["Te", "2a", 0, 0.6522, 0.0951], ["Te", "2a", 0, 0.8525, 0.6402]], "relaxed_in": "optB86b-vdW", "starting_structure": "a calculated one from the Materials Project", "before_relaxation": {"space_group": "Pmn2_1", "cell": {"a": 3.519, "b": 6.302, "c": 15.006}, "sites": [["W", "2a", 0, 0.044, 0], ["W", "2a", 0, 0.6004, 0.4856], ["Te", "2a", 0, 0.2042, 0.3955], ["Te", "2a", 0, 0.3027, 0.8545], ["Te", "2a", 0, 0.648, 0.0901], ["Te", "2a", 0, 0.8577, 0.6312]]}}, "notes_on_the_results": {"notes": ["Relaxed WTe₂: space group Pmn2_1, 12 atoms in the primitive cell, 26.04 Å³ per atom, 9.33 g/cm³", "Neighbours: W1 has 6 Te (2 at 2.72, 1 at 2.74 and 3 at 2.83 Å) and 4 W (2 at 2.84 and 2 at 3.50 Å) [WTe₆ octahedron, angles 76 to 117°]. W2 has 6 Te (2 at 2.72, 1 at 2.73 and 3 at 2.83 Å) and 4 W (2 at 2.84 and 2 at 3.50 Å) [WTe₆ octahedron, angles 76 to 117°]. Te1 has 3 W at 2.83 Å. Te2 has 3 W (2 at 2.72 and 1 at 2.74 Å). Te3 has 3 W at 2.83 Å. Te4 has 3 W (2 at 2.72 and 1 at 2.73 Å).", "The strongest bonds, judged by their lengths, form layers, and the shortest contact between those is Te–Te at 3.96 Å.", "Formation energy: −0.076 eV per atom, from bcc W (space group Im-3m) and trigonal Te (space group P3_121).", "Magnetism: no moments. No lower state came from starting with parallel spins.", "Band gap (optB86b-vdW): none, as the valence and conduction bands overlap, by at least 0.17 eV. The density of states at the Fermi level, averaged over about 0.1 eV, is 0.19 per eV per atom."]}, "run_times": {"this_calculation": ["VASP, optB86b-vdW single point, 3 runs (12 atoms, light settings): from 52 s (16 k-points, spin-polarised) to 2.0 min (84 k-points, spin-polarised) on 16 vCPUs, summing to 3.8 min.", "The learned potential PET-OMat, finite-difference Hessian to precondition DFT's relaxation, 3 runs (12 atoms): 8 to 16 s each on 4 vCPUs (AMD EPYC), summing to 36 s.", "VASP, optB86b-vdW relaxation, 3 runs (12 atoms): from 5.1 min (80 k-points, 4 steps) to 10 min (56 k-points, 8 steps) on 16 vCPUs, summing to 21 min.", "VASP, optB86b-vdW single point with band energies (12 atoms, 160 k-points, bands at 382 k-points): 5.8 min on 16 vCPUs (AMD EPYC).", "Together these used 8.3 vCPU-hours."]}}